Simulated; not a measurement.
{"kind": "the pinning of a ferroelectric domain wall by a point defect", "material": "AlN", "phase": "wurtzite (P6₃mc), whose non-polar parent has flat hexagonal layers. That phase is assumed, and needn't be the stable one, nor switch in practice", "condition": "on its own relaxed lattice", "wall": "180° wall on (10-10), the zigzag inversion boundary IDB*", "defect": "Hf in place of Al, with a charge of +1", "site": "at (0.333, 0.667, 0) of the non-polar parent's cell", "method": "Plane-wave PAW DFT at 0 K, with no applied field and no zero-point energy, in our DFT code, whose builds are named with the runs below. The main method is r²SCAN+rVV10, on whose forces the structures were relaxed. The periodic cell has 432 sites and two walls, and is 24 Å long. Its vectors are held at the clean cell's, midway through a step. The defect repeats every 12.4 Å along the wall, one to 185 Å², and every energy is for that area. A uniform background balances its charge, with no correction. Its images make a charged sheet, whose field can attract a wall that is more polarisable than a domain. One wall was put at 4 places, 2.7 Å apart. At each, the defect began on its own site, wherever the switching had carried that, and its diffusion wasn't searched. Deep in a domain the defect lies 7.2 Å or more from either wall. Each time DFT relaxed it, the learned potential PET-MAD then relaxed 11 shaken copies, and DFT tried the lowest other forms that it found, and those from the wall's other places, if any. A wall's stated distance leaves out any slide or lean of under a fifth of a step. At its lowest place, the host's moves and any empty site count from a clean cell whose wall lies only about there, which can shift them by 0.1 Å or more. A climbing elastic band joins each place to the next. It began on the clean wall's path, and on another too where PET-MAD found a lower one from other orders of the moving rows. The wall was held flat, so that all the rows of atoms in one plane reverse together, and PET-MAD proposed the band's steps. A wall that moves row by row meets lower barriers. The values in r²SCAN, PBEsol, LDA and HSE06 are single points on the main method's structures, stretched to each one's own lattice, which tend to agree better than separate relaxations would. Our DFT code's energies are on a shifted 2×2×1 k-mesh, at a cutoff of 540 eV (510 in HSE06). Its search for lower electronic states was on for each of those points, which were closed shells, without spin.", "numerical_checks": "For 55 cases in AlN, GaN and ZnO, a cell of 1.5 or 2 times the area, with longer columns, changed 54 bindings by 0.012 eV on average (7% of their mean size, and 0.15 eV at most, though some under 0.04 eV rose by half or more), and one by 0.22 eV, or 46% (GaN's N vacancy with a charge of +3, which took another form in the wider cell). But the barrier through the defect, less the clean wall's, fell in 46 of the 47 that have one, on average by about 100% of its mean size, and in nine enough to change its sign. For three defects in PbTiO₃, at 2.25 times the area, those two changes were 27% and 87%. For six at HfO₂'s Pbca wall, at twice the area, they were 7% and 104%, and for a charged vacancy the second changed sign. At another of HfO₂'s (010) walls three bindings fell by 8 to 38%, most for a charged vacancy that had held the wall partway through a step. So barriers, and such bindings, hold only for the cell that is named. Other walls of fluorites, and the niobates, hadn't been compared so. In 16 cases VASP's bindings on the same structures differed by 4% on average. Three times as many shaken copies changed none of 15 defects in AlN, HfO₂ and PbTiO₃ by over 1 meV, but shakes can miss a lower form altogether. Only fluorites can have had such starts, and the method says if they did. ", "series": ["The 180° wall on (10-10), the zigzag inversion boundary IDB*, in AlN, on its own relaxed lattice, with a defect at (0.333, 0.667, 0) of the non-polar parent's cell, in a supercell of 432 sites, changing the defect", "The 180° wall on (10-10), the zigzag inversion boundary IDB*, in AlN, with Hf in place of Al, with a charge of +1, at (0.333, 0.667, 0) of the non-polar parent's cell, changing the cell's width"], "lab_check": "No measured barrier or binding energy was found, nor any directly measured wall energy, so those are unchecked. The main method met five of six marks on walls' structure and gap, which were set beforehand. At GaN's (10-10) wall one domain's Ga layers lie 7.5 pm along c from the other's N layers, against a measured 8 ± 1 (7% less), and the wall expands by 4.7 pm, against 0 ± 4, which is the miss (1.7% of the planes' spacing; Labat et al., doi:10.1021/acsnano.5b03857). That plane is lower than (11-20), as is seen. The gap there is unchanged within 0.4%, where luminescence suggests a fall of 0.55% (arXiv:1607.04036). That met its mark only barely, so small changes of a gap shouldn't be trusted. In GaN with 31% Sc, the steps between facing columns are 2% larger for the metals, and 15% smaller for N, than those imaged in a film that its authors modelled at that share (arXiv:2312.08645).", "frame": "The wall lies in the xy plane, with the domain A above it and B below, and a step moves it upwards, so that B grows. From the non-polar parent, A's cations are shifted against its anions towards +x, and B's towards −x, and at a 90° wall both towards +z as well. A row is a line of atoms along x.", "meanings": "The binding energy is how far the lowest of the wall's places lies below the defect deep in the domain that it prefers. It's about zero or negative for a defect that repels the wall. The highest climb is the largest rise from any place to a later one as the wall passes, where steps beyond those calculated are taken to have the clean barrier.", "binding_energy_eV": {"r²SCAN+rVV10": 0.018, "r²SCAN": 0.019, "PBEsol": 0.031, "LDA": 0.029, "HSE06": 0.026}, "energy_deep_in_B_less_that_deep_in_A_eV": {"r²SCAN+rVV10": 0.0, "r²SCAN": 0.0, "PBEsol": 0.0, "LDA": 0.0, "HSE06": 0.0}, "clean_wall's_barrier_eV": {"r²SCAN+rVV10": 6.034, "r²SCAN": 6.017, "PBEsol": 5.594, "LDA": 5.791, "HSE06": 5.947}, "barrier_of_the_step_through_the_defect_upwards_and_downwards_eV": {"r²SCAN+rVV10": [5.552, 5.561], "r²SCAN": [5.527, 5.543], "PBEsol": [5.13, 5.139], "LDA": [5.317, 5.32], "HSE06": [5.452, 5.454]}, "highest_climb_to_pass_the_defect_upwards_and_downwards_eV": {"r²SCAN+rVV10": [6.053, 6.052], "r²SCAN": [6.036, 6.036], "PBEsol": [5.625, 5.625], "LDA": [5.819, 5.819], "HSE06": [5.973, 5.973]}, "agreement": "The methods agree on the sign of the defect's binding energy to the wall, and span 42% of the largest value. The methods agree on the sign of the barrier of the step through the defect, as the mean of its two directions, less the clean wall's, and span 7% of the largest value. The methods agree on the sign of the highest climb to pass the defect, in the harder direction, less the clean wall's barrier, and span 44% of the largest value.", "as_the_wall_passes": {"states": ["defect deep in A", "wall 3.6 Å below the defect", "top of band 1", "wall 0.9 Å below the defect", "top of band 2", "wall 1.8 Å above the defect", "top of band 3", "wall 4.5 Å above the defect", "defect deep in B"], "energies_eV": {"r²SCAN+rVV10": [0.0, 0.019, 5.969, -0.01, 5.542, -0.018, 6.034, -0.01, 0.0], "r²SCAN": [0.0, 0.018, 5.949, -0.003, 5.524, -0.019, 6.013, -0.01, 0.0], "PBEsol": [0.0, 0.018, 5.528, -0.023, 5.108, -0.031, 5.595, -0.009, 0.0], "LDA": [0.0, 0.018, 5.724, -0.025, 5.291, -0.029, 5.79, -0.009, 0.0], "HSE06": [0.0, 0.019, 5.87, -0.023, 5.428, -0.026, 5.941, -0.009, 0.0]}}, "in_r²SCAN+rVV10": {"clean_wall_energy_mJ_per_m2": 257, "single_domain": {"lattice_Å": {"a": 3.104, "c": 4.973}, "change_of_polarisation_as_the_wall_passes_by_Berry_phases_µC_per_cm2": 269.7}, "deep_in_A": {"Hf in place of Al": {"distances_to_the_nearest_counter_ions_Å": [2.02, 2.02, 2.02, 2.04, 2.92], "Bader_charge": 2.33}, "furthest_move_of_a_host_atom": "N, by 0.16 Å"}, "deep_in_B": {"Hf in place of Al": {"distances_to_the_nearest_counter_ions_Å": [2.02, 2.02, 2.02, 2.04, 2.92], "Bader_charge": 2.33}, "furthest_move_of_a_host_atom": "N, by 0.16 Å"}, "at_the_lowest_of_the_wall's_places": {"Hf in place of Al": {"distances_to_the_nearest_counter_ions_Å": [2.0, 2.0, 2.03, 2.04, 2.94], "Bader_charge": 2.34}, "furthest_move_of_a_host_atom": "N, by 0.16 Å"}}, "from_the_last_filled_level_to_the_first_empty_one_on_the_k-mesh_deep_in_A_deep_in_B_and_at_the_lowest_place_eV": {"about": "The charged sheet bends the bands across this cell, which can narrow these by 1 eV or more, and in a squat cell its images can widen them. So they're neither the crystal's gap nor a lone defect's level.", "r²SCAN+rVV10": [4.71, 4.71, 4.77], "HSE06": [5.56, 5.56, 5.64], "with_the_walls_and_no_defect": {"r²SCAN+rVV10": 5.18, "HSE06": 5.93}}, "structure_in_r²SCAN+rVV10": {"about": "The atoms within 3.9 Å of the defect at the lowest of the wall's places, in Å from it.", "atoms": ["Hf 0.000 0.000 0.000", "N 0.562 1.681 0.933", "N 0.562 -1.681 0.934", "N 0.563 0.000 -1.946", "N -2.038 0.000 -0.016", "N 2.939 0.000 -0.009", "Al 2.469 0.000 -1.863", "Al 2.500 -1.598 0.897", "Al 2.500 1.598 0.897", "Al -2.597 -1.583 0.863", "Al -2.597 1.584 0.863", "Al -0.078 -3.169 -0.007", "Al -0.078 3.170 -0.007", "Al -0.074 1.586 -2.762", "Al -0.074 -1.586 -2.762", "Al -2.602 0.000 -1.850", "Al 0.652 -1.582 2.809", "Al 0.652 1.583 2.809", "N 0.037 0.000 3.597", "N 0.517 -3.099 -1.802", "N 0.517 3.099 -1.802", "N -1.962 -3.104 -0.017", "N -1.962 3.104 -0.017", "N -1.968 -1.551 -2.704", "N -1.968 1.551 -2.704"]}, "run_times": ["r²SCAN+rVV10 relaxation of the unit cell in our DFT code, with starts or steps proposed by the learned potential PET-MAD, and its Berry phases (4 atoms): 26 s on 8 vCPUs (AMD EPYC).", "r²SCAN+rVV10 relaxations and elastic bands of a clean wall in our DFT code, with starts or steps proposed by the learned potential PET-MAD (36 atoms): 259 s on 8 vCPUs (AMD EPYC).", "r²SCAN+rVV10 single points in our DFT code, with a search for lower electronic states (36 atoms): 39 s on 8 vCPUs (AMD EPYC).", "r²SCAN+rVV10 relaxations and elastic bands of the clean wall in the defect's cell, in our DFT code, with starts or steps proposed by the learned potential PET-MAD (432 atoms): 4,038 s on 32 vCPUs (AMD EPYC).", "r²SCAN+rVV10 relaxations of the defect with the wall at one place, in our DFT code, with starts or steps proposed by the learned potential PET-MAD, 6 runs (432 atoms): 358 to 758 s each on 16 vCPUs (AMD EPYC, AMD EPYC 9755, AMD EPYC 9R45, Intel Xeon, Intel Xeon 6975P-C, Intel Xeon Platinum 8375C).", "r²SCAN+rVV10 relaxations in our DFT code, where the defect's forms at the wall's places differed, from each other's: 6 s on 16 vCPUs (AMD EPYC).", "r²SCAN+rVV10 elastic bands of one step of the wall, in our DFT code, with starts or steps proposed by the learned potential PET-MAD, 3 runs (432 atoms): 6,181 to 8,883 s each on 16 vCPUs (AMD EPYC 9755, AMD EPYC 9R45, Intel Xeon).", "r²SCAN+rVV10 single points in our DFT code, with a search for lower electronic states, 2 runs (432 atoms): 626 to 2,536 s each on 16 vCPUs (AMD EPYC, Intel Xeon).", "r²SCAN relaxation of the unit cell in our DFT code, with starts or steps proposed by the learned potential PET-MAD, and its Berry phases (4 atoms): 22 s on 8 vCPUs (AMD EPYC).", "r²SCAN single points in our DFT code, with a search for lower electronic states, 2 runs (432 atoms): 438 to 2,192 s each on 16 vCPUs (AMD EPYC).", "PBEsol relaxation of the unit cell in our DFT code, with starts or steps proposed by the learned potential PET-MAD, and its Berry phases (4 atoms): 20 s on 8 vCPUs (AMD EPYC).", "PBEsol single points in our DFT code, with a search for lower electronic states, 2 runs (432 atoms): 320 to 2,397 s each on 16 vCPUs (AMD EPYC, Intel Xeon).", "LDA relaxation of the unit cell in our DFT code, with starts or steps proposed by the learned potential PET-MAD, and its Berry phases (4 atoms): 17 s on 8 vCPUs (AMD EPYC).", "LDA single points in our DFT code, with a search for lower electronic states, 2 runs (432 atoms): 318 to 2,935 s each on 16 vCPUs (AMD EPYC, Intel Xeon).", "HSE06 relaxation of the unit cell in our DFT code, with starts or steps proposed by the learned potential PET-MAD (4 atoms): 19 s on 8 vCPUs (AMD EPYC).", "HSE06 single points in our DFT code, with a search for lower electronic states (432 atoms): 184 s on one H200.", "HSE06 single points in our DFT code, with a search for lower electronic states (432 atoms): 366 s on one H100."]}